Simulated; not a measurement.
{"formula": "WSi2", "space_group": "I4/mmm", "property": "pair of antisites", "of": {"defect": "Si and W on each other's sites", "charge": 0}, "method": {"name": "r²SCAN supercell, relaxed in a fixed cell", "program": "dft", "known_error": "It wasn't checked against measurement; in seven tests a larger cell changed it by up to 0.34 eV, and may change it by more where the two atoms aren't neighbours or leave their sites."}, "notes": ["Two nearby atoms of unlike elements, from among Si and W, were exchanged in a supercell of 60 atoms that repeats every 10.2 Å, and all atoms were relaxed in the fixed cell.", "The values leave out spin–orbit coupling."], "caution": "The crystal's structure or ground state is in some doubt; see the notes after the results.", "structure": {"cell": {"a": 3.212, "c": 7.803}, "sites": [["W", "2a", 0, 0, 0], ["Si", "4e", 0, 0, 0.3349]], "relaxed_in": "r²SCAN", "starting_structure": "a measured one from the Crystallography Open Database"}, "values": {"energy_to_exchange_two_nearby_atoms_eV": 6.08}, "ground_state": {"method": "r²SCAN", "program": "dft", "energy_above_hull_meV_per_atom": 0, "magnetic_order": "none"}, "notes_on_the_results": {"notes": ["The pair is Si–W (2.61 Å), whose exchange takes 6.08 eV.", "The mean distance to the atoms that were nearest to each site goes from 2.62 to 2.75 Å with W on Si's site and from 2.61 to 2.65 Å with Si on W's site. The distances that shorten by 0.4 Å or more, to under 3.6 Å, are 2 Si–W from 3.21 to 2.68 Å. One W atom moves by 0.7 Å.", "A learned potential (PET-OMat) gave DFT its first guess, and found no other low minimum by pushing the atoms around this pair, leaving aside any in which it goes back.", "The remaining notes are on the crystal's structure and ground state.", "Learned potentials relaxed some other structures of this formula and put them higher, and DFT didn't calculate them, so one may still be lower."]}, "run_times": {"this_property": ["The learned potential PET-OMat, relaxations of a supercell with an antisite pair (60 atoms, 1 defect position): 19 s on 16 vCPUs (Intel Xeon).", "r²SCAN relaxation in a fixed cell, 2 runs (60 atoms, 3×3×3 k-mesh): 6.0 min (5 steps) and 6.0 min (4 steps) on 16 vCPUs.", "r²SCAN single point, 4 runs: from 18 s (3 atoms, 4,000 k-points) to 11 min (60 atoms, 200 k-points) on 16 vCPUs (AMD EPYC), summing to 20 min.", "r²SCAN single point (3 atoms, 540 k-points): 1 s on 4 vCPUs (AMD EPYC).", "Together these used 8.8 vCPU-hours.", "Its runs, timed or not, include those on the perfect crystal."]}}